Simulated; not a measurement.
{"formula": "Cu5MnF12", "space_group": "C2/m", "property": "orbital make-up of the electronic states", "method": {"name": "r²SCAN+U (U = 3 eV on Cu and 1.7 eV on Mn), with Löwdin's projections of the states", "program": "our DFT code", "known_error": "In our tests on eleven compounds of Cr to Ni, VASP's U, which acts on other orbitals than our DFT code's, gave the d states 1 to 9 points more of the valence edge, in one made the lowest empty state another band's, and moved the d states' centre up by up to 0.4 eV and the anion's p down by up to 0.6 in the five where those were compared, while another choice of orbitals often changes a share by 10 to 60% of itself."}, "notes": ["Our DFT code projects the states on free atoms' orbitals, made orthogonal by Löwdin's method, and our own script averages over energy, so counts and shares are approximate.", "A shell's centre is the mean energy of the middle 80% of its filled states, over all its element's atoms, and its marks are the means around their 10% and 90% points. Its count includes its share of the bonds, so a formally empty shell has one too.", "What a shell has below the lowest energy that is counted, as in the 2s bands of N, O and F, is left out, so its count can be short.", "Energies are from the valence-band top, and states are counted down to −12 eV. A shell may have gaps between its marks, so its centre is a mean and needn't be a level. Weight in a distant band can pull a mark far out, and the centre too.", "The U lowers the filled states of the shell that it acts on and raises the empty ones, so these figures depend on its size.", "The shares of the highest filled and the lowest empty state are means over any states that are degenerate with them. Those within 0.3 eV can differ, since a flatter band nearby can outweigh that state.", "The rest of the states lies in shells that aren't named, such as most elements' outer s, or in no orbital, as between the atoms. Most metals' empty p shells aren't projected on, so their neighbours' counts and shares take in part of that weight.", "The remaining notes are on the crystal's structure and ground state.", "In our tests on five chlorides and bromides, the gap in r²SCAN with a U was up to 1.5 eV too narrow. We have tested no fluoride, whose gap may be several eV too narrow.", "r²SCAN+U can choose the wrong magnetic order, or give one to a crystal that really has none.", "Where Cu is beyond divalent, the gap and the moments can be false: r²SCAN with a U gave both to LaCuO₃, whose films are paramagnetic metals (Wang et al., arXiv:2504.07369, 2025)."], "caution": "The crystal's structure or ground state is in some doubt; see the notes after the results.", "structure": {"cell": {"a": 6.553, "b": 6.46, "c": 9.896, "beta": 94.59}, "sites": [["Cu", "2a", 0, 0, 0], ["Cu", "4i", 0.0091, 0, 0.6698], ["Cu", "4i", 0.4972, 0, 0.1637], ["Mn", "2d", 0, 0.5, 0.5], ["F", "4g", 0, 0.2943, 0], ["F", "4i", 0.1911, 0, 0.4832], ["F", "4i", 0.2074, 0, 0.1522], ["F", "4i", 0.212, 0, 0.8241], ["F", "8j", 0.0028, 0.2958, 0.6702]], "relaxed_in": "r²SCAN+U (U = 3 eV on Cu and 1.7 eV on Mn)", "starting_structure": "a guess, made by putting other elements into another crystal's structure, and relaxing or resizing it with learned potentials"}, "values": {"filled_shells": {"Cu 3d": {"electrons_per_atom": 9.1, "centre_eV": -4.43, "lower_mark_eV": -6.8, "upper_mark_eV": -2.5}, "Mn 3d": {"electrons_per_atom": 5.1, "centre_eV": -2.08, "lower_mark_eV": -5.5, "upper_mark_eV": -0.4}, "F 2p": {"electrons_per_atom": 5.7, "centre_eV": -4.82, "lower_mark_eV": -6.9, "upper_mark_eV": -2.8}}, "shares_within_0.3_eV_of_the_valence_band_top_percent": {"Mn 3d": 64, "F 2p": 26, "Cu 3d": 6, "the rest": 4}, "shares_within_0.3_eV_of_the_conduction_band_bottom_percent": {"Cu 3d": 84, "F 2p": 12, "Mn 3d": 1, "the rest": 4}, "shares_of_the_highest_filled_state_percent": {"Mn 3d": 63, "F 2p": 31, "Cu 3d": 4, "the rest": 3}, "shares_of_the_lowest_empty_state_percent": {"Cu 3d": 87, "F 2p": 8, "the rest": 4}}, "ground_state": {"method": "r²SCAN+U", "program": "our DFT code", "energy_above_hull_meV_per_atom": 9, "magnetic_order": "antiferromagnetic"}, "notes_on_the_results": {"notes": ["The remaining notes are on the crystal's structure and ground state.", "The electrons with a U may settle in several states, and this is the lowest that a search found in this cell."]}, "run_times": {"this_property": ["Our DFT code, r²SCAN+U single point with density of states (36 atoms, 147 k-points, 432-point k-mesh for the density of states, spin-polarised): 15 min on 16 vCPUs (AMD EPYC)."]}}